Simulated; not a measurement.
{"formula": "TmNiB4", "space_group": "Pbam", "property": "optical response and colour of a metal", "method": {"name": "r²SCAN", "program": "our DFT code", "known_error": "In our tests on 21 metals, its reflectance near 633 nm missed the measured one by 4 percentage points in the median, but by 19 to 28 in copper, TiN and AuAl₂, and in an earlier test by 38 in VN."}, "notes": ["The spectrum is that of independent particles, without local fields or spin–orbit coupling. The free electrons' damping isn't calculated, but taken as 0.1 eV. The transitions between bands are smeared by 0.1 eV, and their lifetimes, which would smooth peaks and dips, are left out.", "A reflectance is a flat surface's at normal incidence, and the colour is that of its mirror reflection in daylight. They and ε are means over polarisations. The film is free-standing and has that mean ε, and the sunlight is AM1.5G. The sphere is far smaller than the wavelength, and a value for a range is a mean over photon energy.", "The 4f electrons of Tm are held in the core, so every transition from or to them is missing.", "The lowest plasmon is taken as the first energy at which ε₁ rises through zero with an ε₂ under 2, or under 5 if that zero is sharp. The strongest peak of energy loss can lie far higher. Over 8 eV ε₁ often grazes zero, so the plasmon can be many eV wide, and another zero could have counted. Its energy hasn't been tested against measurement.", "The remaining notes are on the crystal's structure and ground state.", "A real form can lie above another if it is made at high pressure or temperature. DFT can also misrank two forms, as r²SCAN puts rutile above anatase, and hcp Co above bcc.", "Tm is calculated as trivalent, with its 4f electrons held in the core, so their moment and levels are left out. Its PAW file is pslibrary's, regenerated with an added f projector that was set by agreement with VASP."], "structure": {"cell": {"a": 5.855, "b": 11.356, "c": 3.364}, "sites": [["Tm", "4g", 0.1271, 0.1502, 0], ["Ni", "4g", 0.1336, 0.4117, 0], ["B", "4h", 0.0217, 0.6914, 0.5], ["B", "4h", 0.1136, 0.5473, 0.5], ["B", "4h", 0.1373, 0.967, 0.5], ["B", "4h", 0.2148, 0.8148, 0.5]], "relaxed_in": "r²SCAN", "starting_structure": "a calculated one from the Materials Project"}, "values": {"unscreened_plasma_energy_of_free_electrons_eV": 3.31, "least_unscreened_plasma_energy_over_polarisations_eV": 2.31, "polarisation_of_plasmon_and_onset": "along c", "lowest_plasmon_eV": 20.41, "interband_onset_eV": null, "reflectance_percent": {"450 nm": 38, "550 nm": 37, "633 nm": 42, "650 nm": 42}, "permittivity_at_633_nm": {"ε1": 3.2, "ε2": 12}, "interband_ε2": {"0.5 eV": 51, "0.75 eV": 41, "1 eV": 24, "1.25 eV": 17, "1.5 eV": 13, "2 eV": 12, "3 eV": 10, "5 eV": 8.8}, "colour_CIELAB": {"L*": 68, "a*": 4, "b*": 1, "C*": 4}, "sunlight_absorbed_by_an_opaque_piece_percent": 52, "daylight_through_a_10_nm_film_percent": 38, "width_of_hyperbolic_range_eV": 0.0, "absorption_of_a_small_sphere_in_water_um2_per_um3": {"400 to 700 nm": 15, "700 to 1350 nm": 8.6}, "mean_interband_ε2_from_800_to_2500_nm": 27}, "ground_state": {"method": "r²SCAN", "program": "our DFT code", "energy_above_hull_meV_per_atom": 24, "magnetic_order_without_4f_moments": "none"}, "notes_on_the_results": {"notes": ["The free electrons' plasma energy is 3.31 eV (3.1 along a, 2.3 along b and 4.3 along c). The plasmon is given for light polarised along c, where the crystal conducts best. That polarisation's ε₁ first rises through zero at 1.52 eV, but with an ε₂ of 14 that is too damped to count as a plasmon. The lowest zero that is sharp, or has little loss, is the plasmon at 20.41 eV.", "For light polarised along c, the ε₂ of the transitions between bands is already over 1 at 0.3 eV, the lowest energy that is looked at, so no onset is given. A clear window, in which it stays under 1 just above the plasmon, is looked for only where the plasmon lies under 5 eV.", "At 633 nm, depending on the polarisation, it reflects 38% along a, 44% along b and 43% along c, a contrast of 6 points.", "The absorption of a small sphere of it in water has no strong, clear peak between 0.5 and 5 eV, but rises to 45 μm² per μm³ by 5 eV. The sphere's plasmon needs ε₁ near −3.5 and a small ε₂.", "From 4.09 eV to 5.39 eV, ε₁ is negative for one polarisation and positive for another, and that is the widest of several such stretches. But to count as hyperbolic it has to be larger in size than ε₂ in both, and no such range is 0.05 eV wide. Within that stretch it comes nearest at 4.64 eV, where ε is 4.3 + 8.3i along a, 5.0 + 8.1i along b and −1.4 + 8.5i along c.", "The remaining notes are on the crystal's structure and ground state.", "The crystal lies 24 meV per atom above another structure of this formula, one built by analogy with a form of ErNiB₄, in space group I4/mmm."]}, "run_times": {"this_property": ["Our DFT code, r²SCAN single point with independent-particle optics (24 atoms, 270 k-points, 118 empty bands): 23 min on 16 vCPUs (AMD EPYC)."]}}